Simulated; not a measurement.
{"formula": "NaAc2WO6", "space_group": "R-3", "property": "band gap", "method": {"name": "HSE06, without phonons or spin–orbit coupling", "program": "dft", "known_error": "In our one test on a magnet of a 4d or 5d metal HSE06's gap was about 2 eV wider than the measured one, and in 44 magnetic insulators of 3d metals it missed by 0.7 eV on average."}, "notes": ["The least direct gap is taken within one spin.", "HSE06's band edges were sought on its k-mesh, at points where the ground state's bands lie at or near their edges, and where its own levels pointed to a narrower gap. So a place that symmetry doesn't fix is usually taken from those bands, and is only rough.", "Spin–orbit coupling, which is left out, may change this gap.", "An atomic sphere holds only a third to three quarters of a 4d or 5d ion's spin.", "Coordinates of k are in the reciprocal axes of the conventional cell.", "The remaining notes are on the crystal's structure and ground state.", "The gap in r²SCAN+U may be too narrow, but a U on Mo or W can also open a gap in a crystal that is really a metal.", "The magnetic orders were compared without spin–orbit coupling, which is strong on W, and can change which is lowest.", "r²SCAN+U can choose the wrong magnetic order, or give one to a crystal that really has none.", "A U can give moments to a compound with one d electron that really has none, as it does the metal SrVO₃, and VO₂, whose ions really pair."], "caution": "Some of these results are doubtful; see the notes after them.", "values": {"band_gap_eV": 1.65, "gap_type": "indirect", "valence_top_at": "near k = (0.34, −0.19, 1.5)", "conduction_bottom_at": "zone-boundary point k = (0.5, 0, 0.5)", "least_direct_gap_eV": 1.82, "least_direct_gap_at": "zone-boundary point k = (0.5, 0, 0.5)", "band_gap_with_spin_orbit_eV": null, "sizes_of_the_largest_moments_within_atomic_spheres_μB": {"W": 0.41}}, "structure": {"cell": {"a": 5.966, "c": 13.671}, "sites": [["Na", "3a", 0, 0, 0], ["Ac", "6c", 0, 0, 0.2518], ["W", "3b", 0, 0, 0.5], ["O", "18f", 0.0285, 0.4295, 0.2458]], "relaxed_in": "r²SCAN+U (U = 3 eV on W)", "starting_structure": "a calculated one from the Alexandria database"}, "ground_state": {"method": "r²SCAN+U", "program": "dft", "energy_above_hull_meV_per_atom": 0, "band_gap_eV": 1.78, "band_gap_with_spin_orbit_eV": 1.75, "magnetic_order": "ferromagnetic"}, "notes_on_the_results": {"notes": ["Both edges belong to the majority spin.", "HSE06 can hold up moments and open a false gap in a compound of a 4d or 5d metal that is really a metal, as many ruthenates and molybdates are.", "HSE06 with spin–orbit coupling isn't set up here for magnets. The change that the coupling makes in r²SCAN+U would leave a gap of 1.62 eV, but what it does to this partly filled shell there needn't hold in HSE06.", "The remaining notes are on the crystal's structure and ground state.", "The lowest calculated mixture of competing phases rests on the fitted energy of W, with which that metal's compounds are usually off by 0.1 eV for each of its atoms, and seldom by over 0.3. Alloys and other metal-rich compounds of W are left out in r²SCAN+U, and one of them might lower the mixture."]}, "run_times": {"this_property": ["HSE06 single point with band energies, 2 runs (10 atoms, 4×4×4 k-mesh, bands at 1 k-point, spin-polarised): 27 to 64 s each on 16 vCPUs.", "PBEsol+U single point, 2 runs (10 atoms, 3×3×3 k-mesh, spin-polarised): 12 to 13 s each on 4 vCPUs (Intel Xeon).", "PBEsol+U search for the lowest filling of the orbitals (10 atoms, 3×3×3 k-mesh, spin-polarised, light settings): 79 s on 4 vCPUs (Intel Xeon).", "Together these used 31 vCPU-minutes."]}}